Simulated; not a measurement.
{"film": "amorphous In–Ga–Zn oxide (In:Ga:Zn = 1:2:1)", "defect": "an oxygen vacancy", "method": "Plane-wave PAW DFT in VASP 6.6.1, with the potentials In_d, Ga_d_GW, Zn, O and H, at 450 eV, in a periodic amorphous cell of about 72 metal atoms, made self-consistent at the one k-point (¼, ¼, ¼). Each run begins with a rough one in PBEsol, which in a charged cell gives a BRMIX warning, as it starts from neutral atoms. Every run is a single point at a structure that r²SCAN relaxed in our DFT code, in a cell that a learned potential had quenched. A defect's structure is a minimum from a search about one site. It needn't be the lowest there, nor its charge the stable one. The cell has one defect for about 100 O, and a uniform background cancels any charge. Its O are matched to the perfect film's by the least movement, which also names any vacant site, and a distance from the defect is from the nearest of that site and its H. The O K edge is the absorption of X-rays by one O's 1s electron, in the dipole approximation, as the mean of three polarisations. The cell is made self-consistent, without spin, with a whole 1s electron or half of one taken from that O and from the cell, in the meta-GGA r²SCAN or LAK. With that density held, the empty levels are found at four special k-points. A line's energy is its level, plus the cost in total energy of the whole hole in the same functional, plus one constant for each method, which puts crystalline ZnO's highest peak at 537.6 eV, the median of seven published spectra, which span 1.1 eV. Lines are Gaussians, 1 eV wide at half height, and there are no vibrations or excitations of a second electron. Everything is for 528 to 548 eV. The edge is where the cross-section first reaches 0.25 Mb, the mean energy is weighted by it, and a peak is a maximum that stands out by 3% of the highest. An initial-state shift is the depth of r²SCAN's 1s level with no hole, less the mean in the perfect cell. For that, the levels of the half of the atoms that lie furthest from the defect are aligned with the perfect cell's. The O is the hydroxyl's, or at a vacancy the one within 4 Å whose level the vacancy changes most, up or down. It's compared with the O at the same site of the perfect film. A film's spectrum would be the mean over all its O. The initial-state shifts aren't corrected for the charged defect's periodic images or background. In, Ga and Zn count as bonded to O within 2.65, 2.35 and 2.5 Å, and to H within 2.45, 2.2 and 2.25, and H to O within 1.3.", "film's_making": "The film is modelled by 8 cubic, periodic and stoichiometric cells of 171 atoms, with no surface and no hydrogen of their own. A learned potential cooled each from a melt, at 10 K/ps from 1,900 to 700 K, at no pressure. r²SCAN relaxed the cells to zero pressure, though a cube keeps a shear stress of about 1 GPa, and aged them: it put a vacancy (neutral, and +2) or a proton at each O, or a hydride beside each metal atom, relaxed, undid that and relaxed again, and kept any form that was over 0.04 eV lower with no O–O or metal–metal bond. A wider search can still find lower ones. A sputtered or ALD film isn't made so, and its structure may differ.", "known_errors": "At three sites in r²SCAN with a whole hole, a 3×3×3 mesh in place of the four k-points changed the cross-section by 1% on average, and moved the edge and peaks by at most 0.1 eV, though a faint peak can come or go. No larger cell was tried, and no second code has repeated a spectrum.", "lab_check": "Six measured peaks of crystalline β-Ga₂O₃, In₂O₃ and Mg(OH)₂ were compared with our nearest ones. On the scale that we had fixed beforehand, from the highest peaks of ZnO and MgO, r²SCAN's with a whole hole were 1.0 eV off on average, or 30% of the peaks' spacing, which misses our bar of 15%. That matched different peaks of MgO, so after seeing the spectra we set the scale here on ZnO alone. On it the miss is 0.5 eV (15%) with a whole hole in either functional, which is no fresh test. Half a hole does as well on the oxides, but gives no separate first peak in the hydroxide. The heights weren't checked, and we found no measured spectrum of a film like these or of a defect.", "series": "O K edges: oxygen vacancies in amorphous In–Ga–Zn oxide (In:Ga:Zn = 1:2:1)", "cell": {"name": "cell 4, site 139", "atoms_with_no_defect": "In18 Ga36 Zn18 O99", "side_Å": 12.97, "film's_density_g/cm³": 5.66}, "charge": "+2", "metals_about_the_vacant_site_in_the_perfect_film": "Ga3", "atoms_within_4_Å_of_the_defect_or_described_below,_by_their_numbers_in_this_cell,_xyz_in_Å": "the vacant site: 0.00 0.00 0.00; O 152: 0.70 0.46 -2.33; Ga 29: -0.88 -1.56 1.75; Ga 30: -1.11 0.15 -2.44; O 94: 0.21 2.77 -0.67; O 76: -2.25 1.11 -1.41; O 164: -2.42 -0.49 1.48; O 102: 0.64 -1.31 2.64; O 146: -0.98 -2.84 0.38; O 134: -0.90 0.98 2.88; Ga 45: 1.85 2.67 0.23; Zn 57: -3.23 0.82 0.14; O 129: -1.22 -1.67 -2.64; O 109: 3.07 1.29 0.66; Zn 71: 1.99 -0.89 -2.61; Ga 42: 0.94 2.31 -2.33; O 108: 1.20 3.04 1.93; Ga 25: -0.45 2.74 2.70; O 83: 2.66 2.47 -1.65", "about_this_form": ["The film doesn't go back once this defect is undone, so its changes include a lasting rearrangement."], "O": "atom 152", "is": "the most changed O within 4 Å", "neighbours_(and_how_many_O_each_metal_has)": "Ga at 1.84 Å (4 O), Ga at 1.86 Å (4 O), Zn at 1.89 Å (4 O)", "from_the_defect_Å": 2.48, "in_the_perfect_film": "Ga at 1.85 Å (5 O), Ga at 1.86 Å (4 O), Zn at 1.90 Å (4 O)", "moved_from_there_Å": 0.27, "initial-state_shift_in_r²SCAN_eV": 0.49, "of_which_the_change_from_the_perfect_film_eV": 0.65, "absorption_in_the_perfect_film": {"cross-section_in_Mb_at_every_0.5_eV_from_528_eV": {"r²SCAN, whole hole": "0.00 0.00 0.00 0.00 0.00 0.00 0.01 0.03 0.07 0.16 0.34 0.57 0.77 0.98 1.13 1.12 1.05 0.91 0.79 0.80 0.81 0.71 0.57 0.55 0.64 0.70 0.66 0.54 0.45 0.43 0.44 0.44 0.44 0.42 0.40 0.41 0.42 0.41 0.40 0.38 0.36", "r²SCAN, half a hole": "0.00 0.00 0.00 0.00 0.00 0.01 0.02 0.05 0.09 0.18 0.29 0.40 0.54 0.70 0.92 1.19 1.22 1.00 0.95 0.99 1.01 0.86 0.67 0.67 0.81 0.91 0.87 0.73 0.61 0.57 0.56 0.55 0.54 0.50 0.49 0.51 0.51 0.49 0.47 0.43 0.39", "LAK, whole hole": "0.00 0.00 0.00 0.00 0.00 0.00 0.01 0.04 0.09 0.20 0.38 0.58 0.74 0.93 1.09 1.12 1.03 0.84 0.72 0.75 0.79 0.70 0.55 0.54 0.63 0.68 0.62 0.51 0.44 0.43 0.44 0.43 0.41 0.40 0.39 0.40 0.41 0.39 0.38 0.37 0.34"}, "peaks_in_eV_(and_Mb)": {"r²SCAN, whole hole": "535.2 (1.14), 540.5 (0.71)", "r²SCAN, half a hole": "535.8 (1.25), 537.9 (1.02), 540.6 (0.91)", "LAK, whole hole": "535.3 (1.12), 537.9 (0.79), 540.5 (0.68)"}, "edge_eV": {"r²SCAN, whole hole": 532.78, "r²SCAN, half a hole": 532.81, "LAK, whole hole": 532.65}, "mean_energy_eV": {"r²SCAN, whole hole": 539.11, "r²SCAN, half a hole": 539.55, "LAK, whole hole": 539.06}}, "absorption_with_the_defect": {"cross-section_in_Mb_at_every_0.5_eV_from_528_eV": {"r²SCAN, whole hole": "0.00 0.00 0.00 0.00 0.00 0.00 0.00 0.01 0.04 0.12 0.28 0.56 0.83 0.99 1.14 1.21 1.18 1.16 0.92 0.72 0.73 0.74 0.69 0.63 0.57 0.52 0.47 0.45 0.42 0.39 0.39 0.40 0.41 0.40 0.38 0.35 0.35 0.37 0.38 0.35 0.31", "r²SCAN, half a hole": "0.00 0.00 0.00 0.00 0.00 0.00 0.01 0.03 0.07 0.14 0.25 0.38 0.52 0.72 0.94 1.08 1.25 1.33 1.17 1.02 1.02 0.95 0.82 0.79 0.84 0.78 0.68 0.60 0.53 0.50 0.51 0.51 0.50 0.47 0.44 0.42 0.44 0.46 0.43 0.38 0.35", "LAK, whole hole": "0.00 0.00 0.00 0.00 0.00 0.00 0.00 0.02 0.06 0.17 0.38 0.68 0.85 0.93 1.06 1.13 1.14 1.10 0.83 0.67 0.71 0.72 0.69 0.63 0.55 0.50 0.44 0.41 0.38 0.37 0.39 0.41 0.41 0.38 0.36 0.34 0.34 0.36 0.35 0.32 0.29"}, "peaks_in_eV_(and_Mb)": {"r²SCAN, whole hole": "535.4 (1.21), 538.3 (0.75)", "r²SCAN, half a hole": "536.4 (1.33), 540.0 (0.84)", "LAK, whole hole": "536.2 (1.16), 538.3 (0.72), 543.7 (0.41)"}, "edge_eV": {"r²SCAN, whole hole": 532.93, "r²SCAN, half a hole": 533.0, "LAK, whole hole": 532.73}, "mean_energy_eV": {"r²SCAN, whole hole": 538.86, "r²SCAN, half a hole": 539.34, "LAK, whole hole": 538.77}}, "change_from_the_perfect_film_eV": {"edge": {"r²SCAN, whole hole": 0.15, "r²SCAN, half a hole": 0.18, "LAK, whole hole": 0.08}, "mean energy": {"r²SCAN, whole hole": -0.24, "r²SCAN, half a hole": -0.21, "LAK, whole hole": -0.29}}, "run_times": ["r²SCAN ground state, with core levels and field gradients, in VASP, 2 runs (170 to 171 atoms): 835 to 1,137 s each on 16 vCPUs (AMD EPYC).", "r²SCAN single point with a core hole, and its absorption at that density, in VASP, 2 runs (170 to 171 atoms): 1,580 to 2,435 s each on 16 vCPUs (AMD EPYC).", "r²SCAN single point with half a core hole, and its absorption at that density, in VASP, 2 runs (170 to 171 atoms): 2,531 to 3,318 s each on 16 vCPUs (AMD EPYC).", "LAK single point with a core hole, and its absorption at that density, in VASP, 2 runs (170 to 171 atoms): 2,982 to 4,394 s each on 16 vCPUs (AMD EPYC, Intel Xeon).", "LAK ground state, with core levels and field gradients, in VASP, 2 runs (170 to 171 atoms): 567 to 735 s each on 16 vCPUs (AMD EPYC, Intel Xeon)."]}